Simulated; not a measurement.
{"formula": "CaBiRuO6", "space_group": "P-31c", "property": "surface energy and band edges", "of": {"face": "(0 0 0 1)", "terminations": ["3 O, with BiRu at 1.09 Å beneath it as cut", "Ca, with 3 O at 1.37 Å beneath it as cut"]}, "method": {"name": "r²SCAN on a slab", "program": "dft"}, "notes": ["The cut breaks 12.0 Ca–O (2.39 Å) bonds per nm², for the two new faces together.", "The slab's two sides differ, so its energy and stress are their means, and any pair of numbers is in the order of the terminations.", "The slab is bare and stoichiometric. A learned potential (PET-OMat) chose its cut.", "The values leave out spin–orbit coupling.", "The remaining notes are on the crystal's structure and ground state.", "The magnetic orders were compared without spin–orbit coupling, which is strong on Ru, and can change which is lowest.", "r²SCAN can choose the wrong magnetic order, or give one to a crystal that really has none."], "caution": "Some of these results are doubtful; see the notes after them.", "values": {"mean_surface_energy_J_per_m2": null, "ionisation_energy_eV": null, "electron_affinity_eV": null}, "structure": {"cell": {"a": 5.375, "c": 9.853}, "sites": [["Ca", "2b", 0, 0, 0], ["Bi", "2c", "1/3", "2/3", 0.25], ["Ru", "2d", "2/3", "1/3", 0.25], ["O", "12i", 0.0256, 0.3763, 0.6392]], "relaxed_in": "r²SCAN", "starting_structure": "a calculated one from the Alexandria database", "slab": {"atoms": 108, "thickness_A": 29.6, "surface_cell": {"a": 5.38, "b": 9.3, "gamma": 90.0}}}, "ground_state": {"method": "r²SCAN", "program": "dft", "energy_above_hull_meV_per_atom": 30, "magnetic_order": "antiferromagnetic"}, "notes_on_the_results": {"notes": ["As cut, the slab has an electric field inside, from a polar cut or from charge that passes between its sides, and it wasn't relaxed. Another termination of this face needn't have one. Such a field tilts a slab's levels, and makes its energy depend on its thickness. So its figures are unreliable, and none is given as a value.", "The remaining notes are on the crystal's structure and ground state.", "A non-collinear magnetic order, of which none was calculated, is likely to be lower.", "Without a U, the gap in r²SCAN of a compound with moments on an open d shell can be several times too narrow."], "on_the_method": {"known_error": "None applies, since it gives no value."}}, "run_times": {"this_property": ["The learned potential PET-OMat, first guess at the structure, which DFT may not use (36 atoms): 7 s on 4 vCPUs (AMD EPYC).", "The learned potential PET-OMat, screening and relaxations of candidate slabs, 4 runs: from 95 s (at most 96 atoms, 1 face) to 17 min (at most 200 atoms, 10 faces) on 16 vCPUs (AMD EPYC), summing to 24 min.", "r²SCAN relaxation in a fixed cell, 7 runs (spin-polarised, cell with vacuum): from 6.1 min (72 atoms, 15 k-points, 8 steps) to 19 min (180 atoms, 6 k-points, 7 steps) on 16 vCPUs (Intel Xeon), summing to 84 min.", "r²SCAN single point, 14 runs (spin-polarised): from 32 s (36 atoms, 96 k-points) to 32 min (108 atoms, 44 k-points, cell with vacuum) on 16 vCPUs, summing to 93 min.", "r²SCAN single point (108 atoms, 66 k-points, spin-polarised, cell with vacuum): 19 min on 32 vCPUs (Intel Xeon).", "r²SCAN single point with band energies, 5 runs (spin-polarised): from 30 s (36 atoms, 16 k-points, bands at 1 k-point) to 37 min (108 atoms, 44 k-points, bands at 22 k-points, cell with vacuum) on 16 vCPUs, summing to 76 min.", "HSE06 single point with band energies (36 atoms, 16 k-points, bands at 3 k-points, spin-polarised): 2.2 min on 16 vCPUs (Intel Xeon).", "HSE06 single point, 2 runs (spin-polarised, cell with vacuum): 9.3 min (72 atoms, 6 k-points) and 20 min (108 atoms, 4 k-points) on 16 vCPUs (Intel Xeon).", "HSE06 single point (72 atoms, 8 k-points, spin-polarised, cell with vacuum): 15 min on 32 vCPUs (Intel Xeon).", "Together these used 100 vCPU-hours.", "These runs were for 4 cuts of its faces together."]}}